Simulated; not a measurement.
{"formula": "RbNaNi2Cl8", "space_group": "R-3", "property": "refractive index and optical absorption", "method": {"name": "r²SCAN+U+rVV10 by independent particles, moved to HSE06's gap, without excitons, local fields, phonons or spin–orbit coupling", "program": "dft", "known_error": "We have no test on magnets, and in our tests on 54 other crystals with direct gaps over 1.2 eV, it missed the refractive index measured below the gap by 3% on average."}, "notes": ["In a magnet one shift for all transitions is crude, and those within an ion's own shell, which colour many such crystals, are missing.", "The onsets share the error of HSE06's gap. In our tests on 44 magnetic insulators of 3d metals, HSE06 missed the measured gap, mostly an edge of absorption, by 0.7 eV on average, and was usually too wide.", "The remaining notes are on the crystal's structure and ground state.", "In our tests on five chlorides and bromides, the gap in r²SCAN with a U was up to 1.5 eV too narrow.", "r²SCAN+U+rVV10 can choose the wrong magnetic order, or give one to a crystal that really has none."], "caution": "Some of these results are doubtful; see the notes after them.", "structure": {"cell": {"a": 6.317, "c": 26.943}, "sites": [["Rb", "3a", 0, 0, 0], ["Na", "3b", 0, 0, 0.5], ["Ni", "6c", 0, 0, 0.2519], ["Cl", "6c", 0, 0, 0.3317], ["Cl", "18f", -0.0035, 0.3553, 0.4395]], "relaxed_in": "r²SCAN+U+rVV10 (U = 2.4 eV on Ni)", "starting_structure": "a calculated one from the Alexandria database"}, "values": {"refractive_index_at_long_wavelengths": 1.9, "electronic_permittivity": 3.61, "refractive_index_at_589_nm": 2.1, "birefringence_at_long_wavelengths": 0.012, "birefringence_at_589_nm": 0.017, "abbe_number": null, "onset_of_direct_absorption_at_1_per_μm_eV": 2.64, "onset_above_band_gap_eV": 0.06, "onset_of_direct_absorption_at_10_per_μm_eV": 2.7, "direct_absorption_at_589_nm_per_μm": 0, "efficiency_of_an_ideal_solar_cell_0.5_μm_thick_by_direct_absorption_percent": 9.7}, "ground_state": {"method": "r²SCAN+U+rVV10", "program": "dft", "energy_above_hull_meV_per_atom": 177, "magnetic_order": "antiferromagnetic"}, "notes_on_the_results": {"notes": ["Every transition is moved up by 1.07 eV, which makes the least direct gap 2.62 eV, as in HSE06. The band gap in HSE06 is 2.58 eV, and without phonons nothing is absorbed between the two.", "The transition across r²SCAN+U+rVV10's least direct gap is weak: its Kane energy 2|p|²/m is 0.01 eV, as a mean over polarisations. No transition at that point up to 3.0 eV higher has a mean Kane energy of 1 eV. But absorption is strong just above that gap, so the transition across the least direct gap doesn't describe the edge.", "The polarisations' onsets lie close together: their spread, from where one reaches 1 per μm to where all do, is 0.02 eV.", "Up to 10 eV, the mean ε₂, smoothed by 0.1 eV, has peaks of 4.5 at 3.0 eV, 3.0 at 5.3 eV and 3.9 at 6.2 eV.", "The mean index rises by 0.3819 from 656 to 486 nm, for an Abbe number of 2.9, which doesn't count, since the crystal absorbs at or near those wavelengths.", "Sunlight (AM1.5G) offers 5.3 mA/cm² above the band gap of 2.58 eV, of which a film 500 nm thick on a mirror, with no reflection at its front, absorbs 4.6. With only the radiative loss of a perfect absorber with that gap, a film's efficiency would be 9.7%.", "The order of its spins splits polarisations that the given structure makes alike, so the spread of the onsets is unsure, and the birefringence may owe something to that order."]}, "run_times": {"this_property": ["HSE06 single point with band energies (24 atoms, 18 k-points, bands at 9 k-points, spin-polarised): 1.7 min on 32 vCPUs (Intel Xeon).", "r²SCAN+U+rVV10 single point with independent-particle optics (24 atoms, 100 k-points, 242 bands, k·p interpolation between the k-points, spin-polarised): 4.0 min on 16 vCPUs (Intel Xeon).", "r²SCAN+U+rVV10 single point with independent-particle optics (24 atoms, 100 k-points, 1 k-point for the optics, 63 empty bands, spin-polarised): 4.4 min on 16 vCPUs (Intel Xeon).", "Together these used 3.1 vCPU-hours."]}}